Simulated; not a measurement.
{"formula": "SrCaAu2Bi2", "space_group": "P-3m1", "property": "Mössbauer parameters", "of": {"nucleus": "197Au"}, "method": {"name": "r²SCAN+rVV10", "program": "dft", "known_error": "Those of linear gold(I) were 11 to 38% too small, and those of square-planar gold(III) up to 1.9 mm/s off, most of all where the measured one is near zero."}, "notes": ["Spin–orbit coupling is left out, which can move the gradients at and beside Au and Bi. In our tests it moved some heavy elements' by next to nothing, and Bi's in Bi₂Se₃ by over half.", "The line was fitted to shifts from −1.47 to +2.45 mm/s, so one outside that range may be further off."], "values": {"sites": {"Au": {"isomer_shift_mm_per_s": null, "quadrupole_splitting_mm_per_s": 3.08, "Vzz_1e21_V_per_m2": 29.1, "asymmetry": 0, "Vzz_axis": "along c"}}}, "structure": {"cell": {"a": 4.792, "c": 8.389}, "sites": [["Sr", "1a", 0, 0, 0], ["Ca", "1b", 0, 0, 0.5], ["Au", "2d", "1/3", "2/3", 0.2889], ["Bi", "2d", "1/3", "2/3", 0.7516]], "relaxed_in": "r²SCAN+rVV10", "starting_structure": "a calculated one from the Open Quantum Materials Database"}, "ground_state": {"method": "r²SCAN+rVV10", "program": "dft", "energy_above_hull_meV_per_atom": 36, "magnetic_order": "none"}, "notes_on_the_results": {"notes": ["The parameters are for atoms at rest. Velocities are for the γ ray of 77.3 keV. The splitting has the sign of eQVzz, for the ground level's tabulated quadrupole moment Q of +547 mb (Stone, IAEA, INDC(NDS)-0833, 2021).", "At Au the isomer shift comes out as +3.06 mm/s.", "By Löwdin's projections in the DFT code, Au's d orbitals hold 9.72 electrons, and dxy + dx²−y² − (dxz + dyz)/2 − dz² is −0.07, with z along the axis of Vzz. These counts move charge from anions to cations, so they compare only between sites with like neighbours, and to about 0.03 electron. A positive imbalance makes Vzz more positive, but uneven p orbitals, which aren't counted, often outweigh it.", "The isomer shift is against a source in Pt, from the density at the nucleus by a straight line that is fitted to the measured shifts of 12 sites. It misses those by nearly a fifth of their range, so the shift isn't given as a value.", "The remaining notes are on the crystal's structure and ground state.", "The crystal's relaxation began in space group P3m1 with 6 atoms in the primitive cell, and ended within 0.03 Å of the higher symmetry of space group P-3m1.", "Started from a learned potential's guess instead, DFT relaxes the crystal into another form, with space group P3m1 and 27.25 Å³ per atom, which is 10 meV per atom lower, and which the energy above the hull doesn't count.", "Spin–orbit coupling takes the ground state's density of states at the Fermi level from 0.06 to 0.04 per eV per atom."]}, "run_times": {"this_property": ["r²SCAN+rVV10 single point with electric field gradients (6 atoms, 2,890 k-points): 2.4 min on 4 vCPUs (Intel Xeon).", "r²SCAN+rVV10 single point with electric field gradients on a coarser k-mesh as a check (6 atoms, 1,352 k-points): 33 s on 4 vCPUs (Intel Xeon).", "r²SCAN+rVV10 single point (6 atoms, 648 k-points): 31 s on 4 vCPUs (AMD EPYC).", "Together these used 14 vCPU-minutes."]}}